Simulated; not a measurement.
{"formula": "MoPt2", "space_group": "Immm", "property": "surface energy and work function", "of": {"face": "(0 0 1)", "termination": "Pt, with Mo at 1.36 Å beneath it as cut"}, "method": {"name": "r²SCAN on a slab", "program": "dft", "known_error": "In our r²SCAN tests, work functions were 0.2 eV too low on average and up to 0.7 (37 faces of 16 crystals), and five elements' mean surface energies within 21% of measurement; compounds' are untested."}, "notes": ["The surface stress is rough: in our test on one face of a metal, it went from 0.8 to 1.9 N/m with the mesh and the thickness.", "The cut breaks 36.7 Pt–Pt (2.81 Å) and 18.3 Mo–Pt (2.80 Å) bonds per nm², for the two new faces together.", "The slab is bare and stoichiometric. A learned potential (PET-OMat) chose its cut and starting positions, from which r²SCAN relaxed it. A reconstruction may have been missed, and no other thickness was tried.", "The values leave out spin–orbit coupling."], "values": {"surface_energy_J_per_m2": 2.5, "work_function_eV": 5.47, "tensile_surface_stress_averaged_over_directions_N_per_m": 3.6, "outer_atoms_move_out_from_slab_middle_A": {"Pt": -0.07}}, "structure": {"cell": {"a": 2.761, "b": 3.952, "c": 8.308}, "sites": [["Mo", "2a", 0, 0, 0], ["Pt", "4i", 0, 0, 0.3367]], "relaxed_in": "r²SCAN", "starting_structure": "a calculated one from the Materials Project", "slab": {"atoms": 12, "thickness_A": 16.6, "surface_cell": {"a": 2.76, "b": 3.95, "gamma": 90.0}}}, "ground_state": {"method": "r²SCAN", "program": "dft", "energy_above_hull_meV_per_atom": 0, "magnetic_order": "none"}, "run_times": {"this_property": ["The learned potential PET-OMat, first guess at the structure, which DFT may not use (3 atoms): 7 s on 4 vCPUs (AMD EPYC).", "The learned potential PET-OMat, screening and relaxations of candidate slabs, 3 runs (at most 112 atoms): from 16 s (1 face) to 88 s (13 faces) on 16 vCPUs, summing to 2.0 min.", "r²SCAN relaxation in a fixed cell (21 atoms, 64 k-points, cell with vacuum, 6 steps): 12 s on one H100 GPU.", "r²SCAN relaxation in a fixed cell, 2 runs (12 atoms, cell with vacuum): 77 s (140 k-points, 3 steps) and 95 s (112 k-points, 5 steps) on 16 vCPUs (Intel Xeon).", "r²SCAN single point, 3 runs (cell with vacuum): from 24 s (12 atoms, 280 k-points) to 44 s (12 atoms, 240 k-points) on 16 vCPUs, summing to 1.8 min.", "r²SCAN single point, 3 runs (3 atoms): from 18 s (4,176 k-points) to 85 s (4,560 k-points) on 4 vCPUs, summing to 2.3 min.", "Together these used 1.9 vCPU-hours and 12 s of an H100.", "These runs were for 3 cuts of its faces together."]}}